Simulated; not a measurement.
{"formula": "Cs3HIBr", "space_group": "P2_1/m", "property": "orbital make-up of the electronic states", "method": {"name": "r²SCAN+rVV10, with Löwdin's projections of the states", "program": "our DFT code", "known_error": "In our tests on 61 crystals, our DFT code and VASP agreed within 0.05 eV on a centre and 1 point on a share nine times in ten, but another choice of orbitals often changes a share by 10 to 60% of itself, and typically moves a centre by 0.1 eV, or by 0.3 for an early metal's d and 0.7 for a metal's p."}, "notes": ["Our DFT code projects the states on free atoms' orbitals, made orthogonal by Löwdin's method, and our own script averages over energy, so counts and shares are approximate.", "A shell's centre is the mean energy of the middle 80% of its filled states, over all its element's atoms, and its marks are the means around their 10% and 90% points. Its count includes its share of the bonds, so a formally empty shell has one too.", "Energies are from the valence-band top, and states are counted down to −12 eV, or −17 for Cs 5p, I 5p and Br 4p. A shell may have gaps between its marks, so its centre is a mean and needn't be a level. Weight in a distant band can pull a mark far out, and the centre too.", "The shares of the highest filled and the lowest empty state are means over any states that are degenerate with them. Those within 0.3 eV can differ, since a flatter band nearby can outweigh that state.", "The empty d shell of Cs isn't projected on, so the other atoms' shares take in part of that weight.", "These states are calculated without spin–orbit coupling, which would split Br 4p, Cs 5p and I 5p.", "The remaining notes are on the crystal's structure and ground state.", "The gap in r²SCAN+rVV10 is typically 20 to 30% too narrow, by our tests."], "caution": "Some of these results are doubtful; see the notes after them.", "structure": {"cell": {"a": 8.509, "b": 5.465, "c": 11.296, "beta": 102.89}, "sites": [["Cs", "2e", 0.0291, 0.25, 0.1573], ["Cs", "2e", 0.1912, 0.25, 0.5544], ["Cs", "2e", 0.5457, 0.25, 0.1994], ["H", "2e", 0.8786, 0.25, 0.3605], ["I", "2e", 0.6862, 0.25, 0.6696], ["Br", "2e", 0.2524, 0.25, 0.9136]], "relaxed_in": "r²SCAN+rVV10", "starting_structure": "a calculated one from the Alexandria database"}, "values": {"filled_shells": {"Cs 5p": {"electrons_per_atom": 6.0, "centre_eV": -8.39, "lower_mark_eV": -8.7, "upper_mark_eV": -7.9}, "H 1s": {"electrons_per_atom": 1.7, "centre_eV": -0.15, "lower_mark_eV": -1.1, "upper_mark_eV": 0.0}, "I 5p": {"electrons_per_atom": 5.7, "centre_eV": -1.93, "lower_mark_eV": -2.2, "upper_mark_eV": -1.8}, "Br 4p": {"electrons_per_atom": 5.8, "centre_eV": -2.53, "lower_mark_eV": -2.7, "upper_mark_eV": -2.3}}, "shares_within_0.3_eV_of_the_valence_band_top_percent": {"H 1s": 79, "I 5p": 2, "Br 4p": 1, "the rest": 18}, "shares_within_0.3_eV_of_the_conduction_band_bottom_percent": {"H 1s": 3, "I 5p": 1, "Br 4p": 1, "the rest": 95}, "shares_of_the_highest_filled_state_percent": {"H 1s": 82, "Br 4p": 2, "the rest": 16}, "shares_of_the_lowest_empty_state_percent": {"H 1s": 9, "I 5p": 1, "the rest": 90}}, "ground_state": {"method": "r²SCAN+rVV10", "program": "our DFT code", "energy_above_hull_meV_per_atom": 42, "magnetic_order": "none"}, "notes_on_the_results": {"notes": ["The highest energy at which Cs 5p holds most of the states is −7.84 eV, and the next band begins 5.10 eV above that.", "The rest of the states lies in shells that aren't named, such as most elements' outer s, or in no orbital, as between the atoms. At the conduction-band bottom it is so large that the named shells are a poor description. Most metals' empty p shells aren't projected on, so their neighbours' counts and shares take in part of that weight."]}, "run_times": {"this_property": ["Our DFT code, r²SCAN+rVV10 single point with density of states (12 atoms, 45 k-points, 350-point k-mesh for the density of states): 25 s on 16 vCPUs (AMD EPYC)."]}}